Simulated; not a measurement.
{"formula": "ZrCrMn", "space_group": "Imma", "property": "magnetic ground state among collinear orders", "method": {"name": "r²SCAN", "program": "dft", "known_error": "On metals of V to Ni other than oxides and halides in our tests, it told rightly whether a magnet has a net moment or is an antiferromagnet in 82 of 96, made strong magnets' net moments 14% too large on average, and gave moments to 13 of 22 that have no magnetic order. Its competing phases and elements may have used any of our builds. Put on one zero, their energies agreed within 0.13 meV per atom in nine of ten, but about one magnetic run in fifty ended in another state."}, "notes": ["The moments are spins alone, and a site's is that within a sphere whose radius is about 0.4 of its atom's shortest bond.", "The polarisation is averaged over about 0.1 eV.", "Moments that are too large can reverse the polarisation's sign, as they do in iron.", "r²SCAN puts the magnetic metals Cr, Fe and Co too low in energy beside many of their compounds, so one that has been made can seem unstable, most of all where that element is among its competing phases.", "In our tests r²SCAN made most magnetic metals' net moments too large, a few by over half. A weak moment can be several times too large, and even a large one may not be real.", "r²SCAN's large moments on Cr or Mn made several metals' volumes over 5% too large in our tests."], "caution": "Some of these results are doubtful; see the notes after them.", "structure": {"cell": {"a": 5.367, "b": 5.243, "c": 7.054}, "sites": [["Zr", "4e", 0, 0.25, 0.6254], ["Cr", "4c", 0.25, 0.25, 0.25], ["Mn", "4a", 0, 0, 0]], "relaxed_in": "r²SCAN", "starting_structure": "a calculated one from the Alexandria database"}, "values": {"magnetic_order": "ferrimagnetic", "kind_of_order_is_decided_in_this_method": true, "net_moment_μB_per_formula_unit": 0.03, "magnetisation_T": 0.006, "site_moments_μB": {"Zr": 0.07, "Cr": 2.77, "Mn": -3.11}, "spin_polarisation_at_fermi_level_percent": 12, "list_of_orders": [{"order": "the ground state's order (spins opposed in all of the Cr–Mn pairs at 2.57 Å, none of the Mn–Mn pairs at 2.62 Å and none of the Cr–Cr pairs at 4.39 Å)", "energy_meV_per_magnetic_atom": 0}, {"order": "spins opposed in 3/4 of the Cr–Mn pairs at 2.57 Å, half of the Mn–Mn pairs at 2.62 Å and half of the Cr–Cr pairs at 4.39 Å", "energy_meV_per_magnetic_atom": 66}, {"order": "spins opposed in half of the Cr–Mn pairs at 2.57 Å, all of the Mn–Mn pairs at 2.62 Å and all of the Cr–Cr pairs at 4.39 Å", "energy_meV_per_magnetic_atom": 82}]}, "ground_state": {"method": "r²SCAN", "program": "dft", "energy_above_hull_meV_per_atom": 48}, "notes_on_the_results": {"notes": ["By their coarse meshes of k-points, the list's energies can be several meV off.", "Spins are opposed in all of the Cr–Mn pairs at 2.57 Å and in none of the Mn–Mn pairs at 2.62 Å.", "This is the lowest state found from 16 collinear starts. The list's distances and energies, per Cr or Mn atom, are from rougher runs with fewer k-points, on the structure relaxed from parallel spins. Some spins of a parallel start turned over by themselves, so there is no relaxed parallel state to compare with. The list leaves out further states, from +98 up."]}}